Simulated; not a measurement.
{"formula": "TaVC2", "space_group": "R-3m", "property": "magnetic moments under pressure", "method": {"name": "r²SCAN, from cells of slightly less and more volume with the shape and atoms relaxed, at 0 K", "program": "dft", "known_error": "In our tests of r²SCAN on three strongly magnetic metals, the net moment's fall with pressure was within 12% of the measured one in two of them, but three times too small in YFe₂, and in 29 crystals whose d ln m/d ln V was 1 or more, another meta-GGA found no magnetic order in half, and typically differed by a factor of two in the rest."}, "notes": ["The values leave out spin–orbit coupling.", "The remaining notes are on the crystal's structure and ground state.", "r²SCAN can give a metal moments that are too large, or that the real one lacks, and can choose the wrong order."], "caution": "The crystal's structure or ground state is in some doubt; see the notes after the results.", "structure": {"cell": {"a": 3.074, "c": 14.85}, "sites": [["Ta", "3a", 0, 0, 0], ["V", "3b", 0, 0, 0.5], ["C", "6c", 0, 0, 0.2466]], "relaxed_in": "r²SCAN", "starting_structure": "a calculated one from the Alexandria database"}, "values": {"log_moment_slope_with_log_volume": 8.45, "hydrostatic_bulk_modulus_GPa": 288}, "ground_state": {"method": "r²SCAN", "program": "dft", "energy_above_hull_meV_per_atom": 62, "magnetic_order": "antiferromagnetic"}, "notes_on_the_results": {"notes": ["With 2% less and more volume (steps of 0.02 in ln V), and the shape and atoms relaxed, in the same magnetic order, the pressure changes by +5.99 and −5.52 GPa, which is a bulk modulus of 288 GPa. Each 1% of volume changes a by 0.34% and c by 0.32%.", "The integral of the spin density's size, which is 0.21 μB per atom, changes by −18.62% when squeezed and by +15.18% when stretched, so d ln m/d ln V is 8.45.", "The remaining notes are on the crystal's structure and ground state.", "In its magnetic order, a distortion strains the crystal by up to 0.2%, which is averaged out in the structure that is given."]}, "run_times": {"this_property": ["r²SCAN relaxation in a fixed cell, 7 runs (8 atoms, 1,008 k-points, spin-polarised): from 14 s to 20 s (both of those: 3 steps) on 16 vCPUs (AMD EPYC), summing to 2.1 min."]}}